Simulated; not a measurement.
{"material": "Al0.67Sc0.33N with Mg on 2.08% of the cation sites and Si on 2.08% of the cation sites, stress-free", "wanted": "its permittivity, stiffness and piezoelectric constants", "series": ["Al0.67Sc0.33N with 1 Mg on cation sites and 1 X on cation sites, in a cell of 48 formula units, stress-free: the element X changes", "Al0.67Sc0.33N with 1 X on cation sites and 1 Si on cation sites, in a cell of 48 formula units, stress-free: the element X changes", "Al0.67Sc0.33N with n Mg on cation sites and n Si on cation sites, in a cell of 48 formula units, stress-free: the number n changes"], "method": "Plane-wave PAW DFT in our DFT code, at 0 K, in a neutral periodic cell of 48 formula units, Al30Sc16SiMgN48, with a smooth cutoff centred at 570 eV (510 in HSE06). Structures were searched with the learned potential PET-MAD, and relaxed on the forces of r²SCAN+rVV10. The cations are in one fixed quasi-random arrangement. The cell's a and c are relaxed, and it keeps its hexagonal shape. Values in r²SCAN, PBEsol, LDA and HSE06 are each relaxed again in that functional, on its own lattice. Gaps are between the last filled and the first empty level on four k-points that include Γ, after a search for lower electronic states. Optical permittivities and Born charges are by perturbation theory, on k-points that our DFT code refines. The ions' harmonic response, the stiffness and the Berry phases are by finite differences on the k-point (¼, ¼, ¼), and in HSE06 on those four points.", "definitions": "Permittivities are relative and at fixed strain, stiffnesses are at fixed field, and piezoelectric constants are the proper ones. All are those of one domain, with no part from moving walls, hopping defects or a change of phase. Axis 3 is c, from a cation to the anion that it bonds along c, and the tensors are averaged about it. d33f = e33/C33 and e31f = e31 − e33·C13/C33 are a clamped film's, kt² = e33²/(e33² + ε₀·ε33·C33), and the sound speed is the longitudinal one at open circuit. The effective polar frequency is that at which one vibration with all the Born charges' strength would give the ions' part of the permittivity. The shifts are means along axis 3, for a field or a strain along it, and linearity is tested only there. Coordinations are Hoppe's effective ones.", "known_errors": ["Mean errors of r²SCAN+rVV10 against measurements at room temperature, with marks that were set beforehand: undoped wurtzites' stiffness, 5% on 15 values (mark 10%); undoped wurtzites' piezoelectric constants, 17% on 6 values (mark 20%); undoped wurtzites' static permittivity, 8% on 5 values (mark 15%); AlScN's stiffness, 5% on 14 values (mark 10%) and 8% on 6 changes with doping (mark 50%); AlScN's piezoelectric constants e, 10% on 11 values (mark 20%) and 22% on 2 changes with doping (mark 50%); AlScN's piezoelectric constants d, 13% on 7 values (mark 30%); d33 in wurtzite alloys other than AlScN, 57% on 4 values (mark 30%), which misses; their gain in d33, 37% on 6 changes with doping (mark 50%); AlN alloys' coupling, 36% on 7 values (mark 30%) and 65% on 2 changes with doping (mark 50%), which misses; AlN alloys' sound speed, 6% on 5 values (mark 7%) and 20% on 3 changes with doping (mark 50%); AlN alloys' static permittivity, 19% on 8 values (mark 20%); wurtzites' optical permittivity, 12% on 11 values (mark 10%) and 37% on 5 changes with doping (mark 50%), which misses.", "For AlN and its alloys alone, the sizes were off by these amounts: static permittivity −35 to +15% (9 values); constants e −13 to +24% (14 values); constants d −22 to +28% (9 values); coupling −4 to +94% (7 values); stiffness −16 to +14% (19 values); optical permittivity −6 to −3% (3 values).", "Most alloys' measured values are films' or resonators', and laboratories differ by up to about half, so that error may not all be the method's. Strained films, GaN's piezoelectric constants and hosts other than AlN, GaN and ZnO weren't checked against measurements.", "Against denser k-meshes, in three alloys, the semilocal permittivities, stiffnesses and e33 moved by 0.2% at most, and the shears' e by under 2%.", "In 8 polar cells VASP, along our DFT code's patterns of shifts, differed on average by 12.6% in the ions' part of ε33, 1.2% in e33 and 0.3% in C33.", "In 12 nitride alloys, the standard deviation between two or three quasi-random arrangements was 0 to 8% in e33, 1 to 12% in d33f and 0 to 5% in ε33."], "phases": {"wurtzite": {"static_permittivity_33": {"r²SCAN+rVV10": 12.93, "r²SCAN": 12.89, "PBEsol": 13.91, "LDA": 13.78, "HSE06": 12.76}, "static_permittivity_11": {"r²SCAN+rVV10": 9.42, "r²SCAN": 9.46, "PBEsol": 9.98, "LDA": 9.79, "HSE06": 9.23}, "optical_permittivity_33": {"r²SCAN+rVV10": 5.22, "r²SCAN": 5.19, "PBEsol": 5.72, "LDA": 5.66, "HSE06": 4.96}, "optical_permittivity_11": {"r²SCAN+rVV10": 4.96, "r²SCAN": 4.94, "PBEsol": 5.39, "LDA": 5.35, "HSE06": 4.73}, "e33_C_per_m2": {"r²SCAN+rVV10": 2.51, "r²SCAN": 2.4, "PBEsol": 2.67, "LDA": 2.84, "HSE06": 2.51}, "e31_C_per_m2": {"r²SCAN+rVV10": -0.73, "r²SCAN": -0.69, "PBEsol": -0.75, "LDA": -0.8, "HSE06": -0.71}, "e15_C_per_m2": {"r²SCAN+rVV10": -0.25, "r²SCAN": -0.23, "PBEsol": -0.25, "LDA": -0.26, "HSE06": -0.24}, "d33_pm_per_V": {"r²SCAN+rVV10": 22.4, "r²SCAN": 20.2, "PBEsol": 29.3, "LDA": 32.8, "HSE06": 22.3}, "d31_pm_per_V": {"r²SCAN+rVV10": -8.1, "r²SCAN": -7.3, "PBEsol": -10.5, "LDA": -11.6, "HSE06": -8.0}, "d15_pm_per_V": {"r²SCAN+rVV10": -2.4, "r²SCAN": -2.3, "PBEsol": -2.6, "LDA": -2.6, "HSE06": -2.3}, "d33f_pm_per_V": {"r²SCAN+rVV10": 12.05, "r²SCAN": 11.29, "PBEsol": 14.42, "LDA": 15.27, "HSE06": 12.09}, "e31f_C_per_m2": {"r²SCAN+rVV10": -2.33, "r²SCAN": -2.16, "PBEsol": -2.65, "LDA": -2.94, "HSE06": -2.32}, "thickness_coupling_kt2_percent": {"r²SCAN+rVV10": 20.9, "r²SCAN": 19.2, "PBEsol": 23.8, "LDA": 26.2, "HSE06": 21.2}, "C33_GPa": {"r²SCAN+rVV10": 208, "r²SCAN": 212, "PBEsol": 185, "LDA": 186, "HSE06": 208}, "C11_GPa": {"r²SCAN+rVV10": 310, "r²SCAN": 309, "PBEsol": 293, "LDA": 308, "HSE06": 313}, "C12_GPa": {"r²SCAN+rVV10": 149, "r²SCAN": 145, "PBEsol": 146, "LDA": 157, "HSE06": 147}, "C13_GPa": {"r²SCAN+rVV10": 133, "r²SCAN": 130, "PBEsol": 131, "LDA": 140, "HSE06": 133}, "C44_GPa": {"r²SCAN+rVV10": 101, "r²SCAN": 101, "PBEsol": 96, "LDA": 100, "HSE06": 103}, "sound_speed_along_c_km_per_s": {"r²SCAN+rVV10": 8.82, "r²SCAN": 8.84, "PBEsol": 8.47, "LDA": 8.53, "HSE06": 8.83}, "gap_eV": {"r²SCAN+rVV10": 3.77, "r²SCAN": 3.81, "PBEsol": 3.29, "LDA": 3.25, "HSE06": 4.67}, "lattice_constants_A": {"r²SCAN+rVV10": [3.262, 5.001], "r²SCAN": [3.264, 5.019], "PBEsol": [3.268, 4.983], "LDA": [3.245, 4.927], "HSE06": [3.263, 5.001]}, "what_explains_them_in_r²SCAN+rVV10": {"c_over_a": 1.533, "mean_u": 0.3945, "least_and_most_buckling_of_a_column_A": [0.34, 0.62], "volume_per_cation_site_A3": 23.04, "density_g_per_cm3": 3.383, "by_element": {"Al": {"coordination": 4.0, "bond_A": 1.906, "bader_charge_e": 2.49, "born_charge_11_33_e": [2.64, 2.77], "shift_against_N_pm_per_MV_per_cm": 0.27, "shift_against_N_pm_per_percent_of_strain": 1.08}, "Sc": {"coordination": 4.0, "bond_A": 2.072, "bader_charge_e": 1.88, "born_charge_11_33_e": [2.98, 3.24], "shift_against_N_pm_per_MV_per_cm": 0.44, "shift_against_N_pm_per_percent_of_strain": 2.27}, "Mg": {"coordination": 4.0, "bond_A": 2.058, "bader_charge_e": 1.69, "born_charge_11_33_e": [1.83, 1.91], "shift_against_N_pm_per_MV_per_cm": 0.32, "shift_against_N_pm_per_percent_of_strain": 1.1}, "Si": {"coordination": 4.0, "bond_A": 1.792, "bader_charge_e": 3.13, "born_charge_11_33_e": [3.2, 3.43], "shift_against_N_pm_per_MV_per_cm": 0.19, "shift_against_N_pm_per_percent_of_strain": 0.57}, "N": {"coordination": 3.8, "bond_A": 1.943, "bader_charge_e": -2.28, "born_charge_11_33_e": [-2.75, -2.92]}}, "largest_shear_stress_that_the_held_shape_leaves_GPa": 0.7, "effective_polar_frequency_11_33_per_cm": [612, 494], "ions'_part_of_the_permittivity_33": {"linear": 7.72, "between fields of ±1 MV/cm": 7.7}, "with_the_ions_clamped": {"e33_C_per_m2": -0.52, "C33_GPa": 364}, "ions'_part_of_e33_C_per_m2": {"linear": 3.03, "between strains of ±0.5%": 3.03}}}}, "changes": {"from": "AlN with Sc on 33.3% of the cation sites, stress-free", "the wurtzite phase's static permittivity along c": {"r²SCAN+rVV10": 0.0, "r²SCAN": 0.0, "PBEsol": 0.0, "LDA": 0.02, "HSE06": -0.02, "methods_agree_on_the_sign": "too close to tell"}, "the wurtzite phase's e33, in C/m²": {"r²SCAN+rVV10": -0.01, "r²SCAN": -0.01, "PBEsol": -0.02, "LDA": -0.01, "HSE06": -0.02, "methods_agree_on_the_sign": "too close to tell"}, "the wurtzite phase's d33 with its plane clamped, in pm/V": {"r²SCAN+rVV10": -0.01, "r²SCAN": -0.03, "PBEsol": -0.1, "LDA": -0.02, "HSE06": -0.08, "methods_agree_on_the_sign": "too close to tell"}, "the wurtzite phase's thickness coupling kt², in %": {"r²SCAN+rVV10": -0.1, "r²SCAN": -0.1, "PBEsol": -0.2, "LDA": -0.2, "HSE06": -0.2, "methods_agree_on_the_sign": "too close to tell"}, "the wurtzite phase's C33, in GPa": {"r²SCAN+rVV10": -1, "r²SCAN": -1, "PBEsol": 0, "LDA": -1, "HSE06": 0, "methods_agree_on_the_sign": "too close to tell"}}, "r²SCAN+rVV10_structure_of_the_wurtzite_phase": {"cell_A": [[9.786, 0.0, 0.0], [0.0, 11.3, 0.0], [0.0, 0.0, 10.002]], "fractional_positions": {"Al": "0.9988 0.0102 0.0022; 0.1666 0.2435 0.0019; 0.9971 0.1608 0.2516; 0.9928 0.0072 0.5035; 0.1536 0.2529 0.5026; 0.9959 0.1706 0.7535; 0.1634 0.4096 0.7557; 0.1585 0.9255 0.2560; 0.9902 0.4943 0.5109; 0.9932 0.6693 0.7428; 0.1591 0.9220 0.7508; 0.3333 0.1689 0.2624; 0.5071 0.4096 0.2591; 0.5100 0.2491 0.4993; 0.3391 0.4955 0.0074; 0.5029 0.7467 0.9983; 0.5102 0.9198 0.2592; 0.5136 0.7496 0.5058; 0.5060 0.9117 0.7458; 0.8326 0.2450 0.9988; 0.6697 0.1622 0.2589; 0.6745 0.9984 0.5042; 0.8328 0.2505 0.5038; 0.6723 0.1657 0.7483; 0.6589 0.4981 0.9970; 0.8354 0.9212 0.2575; 0.6789 0.5012 0.5046; 0.8304 0.7509 0.5087; 0.6746 0.6681 0.7530; 0.8383 0.9230 0.7479", "Sc": "0.1600 0.4091 0.2399; 0.9974 0.4952 0.9815; 0.1607 0.7560 0.9994; 0.1579 0.7544 0.4935; 0.3342 0.9973 0.0057; 0.5012 0.2531 0.0021; 0.3366 0.9982 0.4842; 0.3300 0.1632 0.7352; 0.5041 0.4178 0.7379; 0.3386 0.6733 0.2406; 0.3301 0.4955 0.4866; 0.3327 0.6689 0.7479; 0.6698 0.9995 0.9967; 0.8305 0.4101 0.2480; 0.8329 0.7564 0.9916; 0.6694 0.6687 0.2460", "Mg": "0.9935 0.6689 0.2573", "Si": "0.8308 0.4132 0.7542", "N": "0.9967 0.0027 0.1938; 0.1655 0.2292 0.1925; 0.9926 0.1686 0.4439; 0.1437 0.4120 0.4480; 0.9977 0.0096 0.6927; 0.1479 0.2542 0.6915; 0.9990 0.1734 0.9432; 0.1826 0.4060 0.9497; 0.9932 0.5010 0.1826; 0.1641 0.7663 0.2090; 0.9830 0.6553 0.4696; 0.1476 0.9307 0.4428; 0.9881 0.4894 0.7127; 0.1524 0.7586 0.7059; 0.9981 0.6657 0.9296; 0.1540 0.9313 0.9398; 0.3381 0.0026 0.2259; 0.5027 0.2448 0.2145; 0.3308 0.1857 0.4564; 0.5212 0.4127 0.4538; 0.3343 0.9823 0.6959; 0.5151 0.2423 0.6893; 0.3265 0.1686 0.9429; 0.4979 0.4256 0.9423; 0.3468 0.4880 0.2042; 0.5060 0.7687 0.1852; 0.3478 0.6761 0.4546; 0.5222 0.9092 0.4476; 0.3157 0.4928 0.6930; 0.5182 0.7495 0.6940; 0.3404 0.6591 0.9639; 0.5016 0.9025 0.9334; 0.6693 0.0031 0.2071; 0.8325 0.2337 0.1884; 0.6728 0.1636 0.4503; 0.8326 0.4121 0.4561; 0.6711 0.0016 0.6967; 0.8330 0.2603 0.6971; 0.6757 0.1716 0.9349; 0.8133 0.4057 0.9304; 0.6553 0.4906 0.1848; 0.8325 0.7673 0.1954; 0.6720 0.6635 0.4563; 0.8363 0.9168 0.4512; 0.6949 0.5029 0.6958; 0.8316 0.7566 0.7025; 0.6577 0.6578 0.9430; 0.8483 0.9305 0.9340"}}, "run_times": ["one phase's search with PET-MAD, and its r²SCAN+rVV10 relaxations in our DFT code, 2 runs (96 atoms): 190 to 282 s each on 8 vCPUs (Intel Xeon).", "r²SCAN+rVV10 relaxations and responses to fields and strains, for 1 phase, in our DFT code (96 atoms): 783 s on 16 vCPUs (AMD EPYC).", "the phases relaxed again in r²SCAN, in our DFT code, with steps from PET-MAD (96 atoms): 82 s on 8 vCPUs (Intel Xeon).", "r²SCAN relaxations and responses to fields and strains, for 1 phase, in our DFT code (96 atoms): 626 s on 16 vCPUs (Intel Xeon).", "the phases relaxed again in PBEsol, in our DFT code, with steps from PET-MAD (96 atoms): 42 s on 8 vCPUs (Intel Xeon).", "PBEsol relaxations and responses to fields and strains, for 1 phase, in our DFT code (96 atoms): 578 s on 16 vCPUs (Intel Xeon).", "the phases relaxed again in LDA, in our DFT code, with steps from PET-MAD (96 atoms): 57 s on 8 vCPUs (Intel Xeon).", "LDA relaxations and responses to fields and strains, for 1 phase, in our DFT code (96 atoms): 599 s on 16 vCPUs (Intel Xeon).", "HSE06 relaxations and responses to fields and strains, for 1 phase, in our DFT code (96 atoms): 139 s on one H100."]}